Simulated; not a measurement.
{"formula": "LiMgAs", "space_group": "F-43m", "property": "Seebeck coefficient against doping and temperature", "of": {"carriers": "electrons"}, "method": {"name": "Boltzmann equation at a constant relaxation time, on HSE06's bands with spin–orbit coupling, as our own script fitted them to its levels and r²SCAN's", "program": "The DFT code and BoltzTraP2 26.3.1", "known_error": "In our only tests with gaps over 1 eV in r²SCAN, on three oxides and TiCoSb, whose gaps reach 2.2 eV, it fell short of all 14 measured coefficients, typically by a third."}, "notes": ["BoltzTraP2 interpolated the bands from 124 k-points that symmetry leaves distinct, and misses further points near the edges by about 1 meV.", "Each mass is that of one parabolic band with as many electrons and the same conductivity or Seebeck coefficient.", "While one sign of carrier conducts, the coefficient depends on how the relaxation time changes with energy, and not on its length. The second set of values has scattering in proportion to the density of states, which in doped crystals missed measurements by more, nearly always falling short, and sometimes had the wrong sign.", "The highest power factor is sought among the dopings of 10¹⁷ to 10²¹ per cm³ that give the coefficient the carriers' own sign, and leave the Fermi level within 0.5 eV of the gap.", "Doping only moves the Fermi level in the static crystal's bands, which is crude at 10²¹ per cm³. Phonon drag and polarons are left out, and whether the crystal can be so doped or so heated isn't calculated.", "The remaining notes are on the crystal's structure and ground state.", "The gap in r²SCAN is typically 20 to 30% too narrow, by our tests."], "caution": "Some of these results are doubtful; see the notes after them.", "values": {"net_doping_per_cm3": [1e+18, 1e+19, 1e+20, 1e+21], "seebeck_coefficient_microvolt_per_K": {"300 K": [-437, -244, -86, null], "600 K": [-528, -331, -150, null], "900 K": [-582, -384, -196, -64]}, "seebeck_coefficient_with_scattering_by_density_of_states_microvolt_per_K": {"300 K": [-388, -199, -58, null], "600 K": [-479, -283, -110, null], "900 K": [-531, -334, -150, -29]}, "conductivity_over_relaxation_time_1e18_per_ohm_m_s": {"300 K": [0.094, 0.94, 9.1, null], "600 K": [0.091, 0.91, 8.8, null], "900 K": [0.088, 0.88, 8.6, 75]}, "undoped_seebeck_coefficient_microvolt_per_K": {"900 K": -461}, "undoped_seebeck_coefficient_with_scattering_by_density_of_states_microvolt_per_K": {"900 K": -867}, "undoped_conductivity_over_relaxation_time_1e18_per_ohm_m_s": {"900 K": 0.0001}, "undoped_carriers_of_each_sign_per_cm3": {"900 K": 830000000000000.0}, "fermi_level_above_the_conduction_band_bottom_eV": {"300 K": [-0.07, 0.0, 0.11, null], "600 K": [-0.19, -0.07, 0.09, null], "900 K": [-0.33, -0.15, 0.06, 0.49]}, "conductivity_mass_in_electron_masses": {"300 K": [0.3, 0.3, 0.31, null], "600 K": [0.31, 0.31, 0.32, null], "900 K": [0.32, 0.32, 0.33, 0.38]}, "seebeck_mass_in_electron_masses": {"300 K": [0.65, 0.65, 0.65, null], "600 K": [0.65, 0.65, 0.66, null], "900 K": [0.66, 0.66, 0.67, 0.73]}, "highest_power_factor_over_relaxation_time_1e10_W_per_m_K2_s": {"300 K": 7.3, "600 K": 20, "900 K": 36}, "doping_at_that_power_factor_per_cm3": {"300 K": 4e+19, "600 K": 1e+20, "900 K": 3e+20}, "seebeck_coefficient_at_that_power_factor_microvolt_per_K": {"300 K": -133, "600 K": -132, "900 K": -132}, "gap_of_these_bands_eV": 1.84}, "structure": {"cell": {"a": 6.164}, "sites": [["Li", "4a", 0, 0, 0], ["Mg", "4b", 0.5, 0.5, 0.5], ["As", "4c", 0.25, 0.25, 0.25]], "relaxed_in": "r²SCAN", "starting_structure": "a calculated one from the Materials Project"}, "ground_state": {"method": "r²SCAN", "program": "dft", "energy_above_hull_meV_per_atom": 0, "magnetic_order": "none"}, "notes_on_the_results": {"notes": ["The bands are r²SCAN's, corrected by a fit to HSE06's own levels at 58 k-points. Near the edges the fit misses a point that is left out of it by about 1 meV, on average.", "The bands have a gap of 1.84 eV, against a gap of 1.68 eV in r²SCAN with spin–orbit coupling.", "Within 0.3 eV of their bottom, the conduction bands have minima at X (3 valleys). Valleys with a barrier of under 15 meV between them count as one.", "The undoped values hang on the gap, and the coefficient above all on the assumption that electrons and holes have the same relaxation time. At 900 K they hold only for a perfect crystal, since a real one's defects can outnumber so few carriers. At 900 K the coefficient can be tens of μV/K off, since the sums count no state over 18 kT from the Fermi level. At 300 and 600 K the gap is too wide for the sums to give them.", "A null Seebeck coefficient at one doping is where the Fermi level would lie over 0.5 eV beyond the gap, which wasn't calculated."]}, "run_times": {"this_property": ["r²SCAN+SOC single point with band energies, 5 runs (3 atoms, 6×6×6 k-mesh): from 6 s (bands at 2 k-points) to 14 s (bands at 78 k-points) on 4 vCPUs (AMD EPYC), summing to 47 s.", "Gaussian-process model of a hybrid's correction to the bands, 3 runs: 1 s each on 4 vCPUs (AMD EPYC), summing to 3 s.", "HSE06+SOC single point with band energies, 2 runs (3 atoms, 5×5×5 k-mesh, light settings): 18 s (bands at 20 k-points) and 19 s (bands at 28 k-points) on 16 vCPUs (AMD EPYC).", "BoltzTraP2, band interpolation and Boltzmann transport (3 atoms, 8 bands, 124 irreducible k-points): 16 s on 4 vCPUs (AMD EPYC).", "BoltzTraP2, band interpolation and search for valleys (3 atoms, 8 bands, 124 irreducible k-points): 26 s on 4 vCPUs (AMD EPYC).", "Together these used 16 vCPU-minutes."]}}